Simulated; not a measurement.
{"material": "amorphous Nb₀.₈Si₀.₂O₂.₄ on 4H-SiC", "family": "amorphous insulators on GaN and silicon carbide", "design": {"channel": "4H-SiC", "host": "Nb", "guest": "Si", "share": 0.2, "nitrogen": 0}, "what": "one periodic stack of amorphous Nb₀.₈Si₀.₂O₂.₄ and 4H-SiC(0001), with two interfaces", "formula": "Nb24C120H24O84Si126", "method": "Quenched from the melt with the learned potential PET-MAD, and partly relaxed in r²SCAN with the channel's inner planes held. The barriers use this stack's line-up, HSE06 edges for the channel, and dielectric-dependent PBE0 edges for the vibrating glass. The channel is two mirrored halves, whose backs are capped with hydrogen and face each other across a gap.", "check_against_measurements": {"summary": "Barriers for holes were compared with 18 photoemission values from three groups, mostly of simple oxides on GaN. A change of insulator within one group's values was 0.63 eV off, against 1.03 eV for predicting no change, but among the metal oxides alone it was hardly better than predicting no change. Barriers for electrons failed the same check (1.6 eV off, no better than no change), and oxynitrides, the interface's own dipole and the other properties are unchecked.", "properties": {"barrier for holes": {"bar": "missed, with an error in a change of 0.63 eV, where 0.5 was allowed and predicting no change gives 1.03", "least_change_taken_as_resolved": "0.65 eV"}}, "failed": {"barrier for electrons": "an error in a change of 1.63 eV, against a bar of 0.50 and 1.60 for predicting no change"}}, "known_limit": "Against 12 measured cases on GaN and SiC, ten of this method's conduction edges were within about 0.8 eV, as often high as low. MgO's was about 3 eV too low, and that of an oxide of Al and Ti 1.5 eV too high. So a change in the barrier for electrons between insulators was no better than predicting none.", "caveats": ["By our own rule, a cell is partly crystallised if its cations' strongest Bragg peak is over half a perfect crystal's. Glassy ones have 0.15 to 0.4 of it, and some lie between.", "The hybrid's gaps of these glasses can miss those of real films by about 2 eV either way. Silica's is 9.9 eV against a measured 8.9 (Afanas'ev and Stesmans, 2000), and MgO's barriers on GaN are 2.3 eV for holes and 0.1 for electrons, against a measured 1.2 and 2.8 (Supardan and colleagues, 2019)."], "quench_ps": 13.8, "partly_crystallised": false, "strongest_bragg_peak_of_the_cations": 0.269, "barriers_ev": {"electrons": 0.067, "holes": 2.491}, "r2scan_gap_at_one_k_point_ev": 0.971, "largest_force_left_ev_angstrom": 0.325, "structure_from_learned_potential": {"lattice_angstrom": [[9.228, 5.328, 0.0], [-9.228, 5.328, 0.0], [0.0, 0.0, 50.829]], "sites_fractional": [["Si", 0.0016, 0.4955, 0.5411], ["Si", 0.1565, 0.829, 0.5403], ["Si", 0.0011, 0.0019, 0.5363], ["Si", 0.1665, 0.3332, 0.5402], ["Si", 0.3335, 0.6725, 0.541], ["Si", 0.3342, 0.1721, 0.5406], ["Si", 0.4999, 0.5024, 0.5397], ["Si", 0.6604, 0.8307, 0.5354], ["Si", 0.4979, 0.9986, 0.5415], ["Si", 0.6703, 0.3444, 0.5417], ["Si", 0.8316, 0.6743, 0.5378], ["Si", 0.8316, 0.1553, 0.5413], ["C", 0.1649, 0.6658, 0.528], ["C", 0.3298, 0.9997, 0.5293], ["C", 0.1692, 0.1702, 0.5266], ["C", 0.3324, 0.5035, 0.5282], ["C", 0.4953, 0.8351, 0.5261], ["C", 0.5014, 0.3356, 0.5274], ["C", 0.6621, 0.6642, 0.5251], ["C", 0.831, 0.9963, 0.5248], ["C", 0.6666, 0.1696, 0.5301], ["C", 0.8377, 0.5052, 0.5281], ["C", 0.9992, 0.8348, 0.5253], ["C", 0.9973, 0.328, 0.5279], ["Si", 0.1663, 0.6663, 0.4904], ["Si", 0.3327, 1.0, 0.4908], ["Si", 0.1677, 0.168, 0.4896], ["Si", 0.3331, 0.501, 0.4904], ["Si", 0.4983, 0.8336, 0.4895], ["Si", 0.5005, 0.3336, 0.4902], ["Si", 0.6656, 0.6656, 0.4888], ["Si", 0.8331, 1.0, 0.4888], ["Si", 0.6666, 0.1675, 0.4912], ["Si", 0.8344, 0.5006, 0.4903], ["Si", 1.0, 0.8331, 0.489], ["Si", 0.9993, 0.3321, 0.4904], ["C", 0.1667, 0.5, 0.4773], ["C", 0.3333, 0.8333, 0.4773], ["C", 0.1667, 1.0, 0.4773], ["C", 0.3333, 0.3333, 0.4773], ["C", 0.5, 0.6667, 0.4773], ["C", 0.5, 0.1667, 0.4773], ["C", 0.6667, 0.5, 0.4773], ["C", 0.8333, 0.8333, 0.4773], ["C", 0.6667, 1.0, 0.4773], ["C", 0.8333, 0.3333, 0.4773], ["C", 0.0, 0.6667, 0.4773], ["C", 0.0, 0.1667, 0.4773], ["Si", 0.1667, 0.5, 0.4401], ["Si", 0.3333, 0.8333, 0.4401], ["Si", 0.1667, 1.0, 0.4401], ["Si", 0.3333, 0.3333, 0.4401], ["Si", 0.5, 0.6667, 0.4401], ["Si", 0.5, 0.1667, 0.4401], ["Si", 0.6667, 0.5, 0.4401], ["Si", 0.8333, 0.8333, 0.4401], ["Si", 0.6667, 1.0, 0.4401], ["Si", 0.8333, 0.3333, 0.4401], ["Si", 0.0, 0.6667, 0.4401], ["Si", 0.0, 0.1667, 0.4401], ["C", 0.1667, 0.6667, 0.4277], ["C", 0.3333, 0.0, 0.4277], ["C", 0.1667, 0.1667, 0.4277], ["C", 0.3333, 0.5, 0.4277], ["C", 0.5, 0.8333, 0.4277], ["C", 0.5, 0.3333, 0.4277], ["C", 0.6667, 0.6667, 0.4277], ["C", 0.8333, 0.0, 0.4277], ["C", 0.6667, 0.1667, 0.4277], ["C", 0.8333, 0.5, 0.4277], ["C", 0.0, 0.8333, 0.4277], ["C", 0.0, 0.3333, 0.4277], ["Si", 0.1667, 0.6667, 0.3905], ["Si", 0.3333, 0.0, 0.3905], ["Si", 0.1667, 0.1667, 0.3905], ["Si", 0.3333, 0.5, 0.3905], ["Si", 0.5, 0.8333, 0.3905], ["Si", 0.5, 0.3333, 0.3905], ["Si", 0.6667, 0.6667, 0.3905], ["Si", 0.8333, 0.0, 0.3905], ["Si", 0.6667, 0.1667, 0.3905], ["Si", 0.8333, 0.5, 0.3905], ["Si", 0.0, 0.8333, 0.3905], ["Si", 0.0, 0.3333, 0.3905], ["C", 1.0, 0.5, 0.3783], ["C", 0.1667, 0.8333, 0.3783], ["C", 0.0, 0.0, 0.3783], ["C", 0.1667, 0.3333, 0.3783], ["C", 0.3333, 0.6667, 0.3783], ["C", 0.3333, 0.1667, 0.3783], ["C", 0.5, 0.5, 0.3783], ["C", 0.6667, 0.8333, 0.3783], ["C", 0.5, 1.0, 0.3783], ["C", 0.6667, 0.3333, 0.3783], ["C", 0.8333, 0.6667, 0.3783], ["C", 0.8333, 0.1667, 0.3783], ["Si", 1.0, 0.5, 0.341], ["Si", 0.1667, 0.8333, 0.341], ["Si", 0.0, 0.0, 0.341], ["Si", 0.1667, 0.3333, 0.341], ["Si", 0.3333, 0.6667, 0.341], ["Si", 0.3333, 0.1667, 0.341], ["Si", 0.5, 0.5, 0.341], ["Si", 0.6667, 0.8333, 0.341], ["Si", 0.5, 1.0, 0.341], ["Si", 0.6667, 0.3333, 0.341], ["Si", 0.8333, 0.6667, 0.341], ["Si", 0.8333, 0.1667, 0.341], ["C", 0.1667, 0.6667, 0.3286], ["C", 0.3333, 0.0, 0.3286], ["C", 0.1667, 0.1667, 0.3286], ["C", 0.3333, 0.5, 0.3286], ["C", 0.5, 0.8333, 0.3286], ["C", 0.5, 0.3333, 0.3286], ["C", 0.6667, 0.6667, 0.3286], ["C", 0.8333, 0.0, 0.3286], ["C", 0.6667, 0.1667, 0.3286], ["C", 0.8333, 0.5, 0.3286], ["C", 0.0, 0.8333, 0.3286], ["C", 0.0, 0.3333, 0.3286], ["H", 0.1667, 0.6667, 0.3075], ["H", 0.3333, 0.0, 0.3075], ["H", 0.1667, 0.1667, 0.3075], ["H", 0.3333, 0.5, 0.3075], ["H", 0.5, 0.8333, 0.3075], ["H", 0.5, 0.3333, 0.3075], ["H", 0.6667, 0.6667, 0.3075], ["H", 0.8333, 0.0, 0.3075], ["H", 0.6667, 0.1667, 0.3075], ["H", 0.8333, 0.5, 0.3075], ["H", 0.0, 0.8333, 0.3075], ["H", 0.0, 0.3333, 0.3075], ["Si", 0.0013, 0.5008, 0.0003], ["Si", 0.1679, 0.8371, 0.0007], ["Si", 0.0028, 0.0066, 0.0003], ["Si", 0.1739, 0.3468, 0.9996], ["Si", 0.336, 0.675, 0.0036], ["Si", 0.3342, 0.1697, 0.9993], ["Si", 0.4997, 0.5058, 0.0016], ["Si", 0.6656, 0.8368, 0.0004], ["Si", 0.5035, 0.0007, 0.9988], ["Si", 0.6717, 0.344, 0.9985], ["Si", 0.8314, 0.6701, 0.0008], ["Si", 0.8415, 0.1733, 0.0001], ["C", 0.1656, 0.6703, 0.0127], ["C", 0.337, 0.0036, 0.0118], ["C", 0.17, 0.1755, 0.0116], ["C", 0.3351, 0.506, 0.0141], ["C", 0.5033, 0.8397, 0.0138], ["C", 0.5017, 0.3371, 0.0114], ["C", 0.6666, 0.6711, 0.0131], ["C", 0.8344, 0.0026, 0.0121], ["C", 0.6698, 0.1728, 0.0102], ["C", 0.8362, 0.5049, 0.0125], ["C", 0.0006, 0.8374, 0.0122], ["C", 0.0058, 0.3384, 0.0131], ["Si", 0.1658, 0.6672, 0.0499], ["Si", 0.3343, 0.0007, 0.0492], ["Si", 0.1672, 0.1687, 0.0492], ["Si", 0.3331, 0.5002, 0.0504], ["Si", 0.501, 0.8349, 0.0502], ["Si", 0.5004, 0.3336, 0.0491], ["Si", 0.6666, 0.6675, 0.0499], ["Si", 0.8335, 0.0003, 0.0494], ["Si", 0.6669, 0.1679, 0.0486], ["Si", 0.8336, 0.5004, 0.0495], ["Si", 1.0, 0.8339, 0.0495], ["Si", 0.0014, 0.334, 0.0498], ["C", 0.1667, 0.5, 0.0618], ["C", 0.3333, 0.8333, 0.0618], ["C", 0.1667, 1.0, 0.0618], ["C", 0.3333, 0.3333, 0.0618], ["C", 0.5, 0.6667, 0.0618], ["C", 0.5, 0.1667, 0.0618], ["C", 0.6667, 0.5, 0.0618], ["C", 0.8333, 0.8333, 0.0618], ["C", 0.6667, 1.0, 0.0618], ["C", 0.8333, 0.3333, 0.0618], ["C", 0.0, 0.6667, 0.0618], ["C", 0.0, 0.1667, 0.0618], ["Si", 0.1667, 0.5, 0.0991], ["Si", 0.3333, 0.8333, 0.0991], ["Si", 0.1667, 1.0, 0.0991], ["Si", 0.3333, 0.3333, 0.0991], ["Si", 0.5, 0.6667, 0.0991], ["Si", 0.5, 0.1667, 0.0991], ["Si", 0.6667, 0.5, 0.0991], ["Si", 0.8333, 0.8333, 0.0991], ["Si", 0.6667, 1.0, 0.0991], ["Si", 0.8333, 0.3333, 0.0991], ["Si", 0.0, 0.6667, 0.0991], ["Si", 0.0, 0.1667, 0.0991], ["C", 0.1667, 0.6667, 0.1115], ["C", 0.3333, 0.0, 0.1115], ["C", 0.1667, 0.1667, 0.1115], ["C", 0.3333, 0.5, 0.1115], ["C", 0.5, 0.8333, 0.1115], ["C", 0.5, 0.3333, 0.1115], ["C", 0.6667, 0.6667, 0.1115], ["C", 0.8333, 0.0, 0.1115], ["C", 0.6667, 0.1667, 0.1115], ["C", 0.8333, 0.5, 0.1115], ["C", 0.0, 0.8333, 0.1115], ["C", 0.0, 0.3333, 0.1115], ["Si", 0.1667, 0.6667, 0.1486], ["Si", 0.3333, 0.0, 0.1486], ["Si", 0.1667, 0.1667, 0.1486], ["Si", 0.3333, 0.5, 0.1486], ["Si", 0.5, 0.8333, 0.1486], ["Si", 0.5, 0.3333, 0.1486], ["Si", 0.6667, 0.6667, 0.1486], ["Si", 0.8333, 0.0, 0.1486], ["Si", 0.6667, 0.1667, 0.1486], ["Si", 0.8333, 0.5, 0.1486], ["Si", 0.0, 0.8333, 0.1486], ["Si", 0.0, 0.3333, 0.1486], ["C", 1.0, 0.5, 0.1609], ["C", 0.1667, 0.8333, 0.1609], ["C", 0.0, 0.0, 0.1609], ["C", 0.1667, 0.3333, 0.1609], ["C", 0.3333, 0.6667, 0.1609], ["C", 0.3333, 0.1667, 0.1609], ["C", 0.5, 0.5, 0.1609], ["C", 0.6667, 0.8333, 0.1609], ["C", 0.5, 1.0, 0.1609], ["C", 0.6667, 0.3333, 0.1609], ["C", 0.8333, 0.6667, 0.1609], ["C", 0.8333, 0.1667, 0.1609], ["Si", 1.0, 0.5, 0.1981], ["Si", 0.1667, 0.8333, 0.1981], ["Si", 0.0, 0.0, 0.1981], ["Si", 0.1667, 0.3333, 0.1981], ["Si", 0.3333, 0.6667, 0.1981], ["Si", 0.3333, 0.1667, 0.1981], ["Si", 0.5, 0.5, 0.1981], ["Si", 0.6667, 0.8333, 0.1981], ["Si", 0.5, 1.0, 0.1981], ["Si", 0.6667, 0.3333, 0.1981], ["Si", 0.8333, 0.6667, 0.1981], ["Si", 0.8333, 0.1667, 0.1981], ["C", 0.1667, 0.6667, 0.2105], ["C", 0.3333, 0.0, 0.2105], ["C", 0.1667, 0.1667, 0.2105], ["C", 0.3333, 0.5, 0.2105], ["C", 0.5, 0.8333, 0.2105], ["C", 0.5, 0.3333, 0.2105], ["C", 0.6667, 0.6667, 0.2105], ["C", 0.8333, 0.0, 0.2105], ["C", 0.6667, 0.1667, 0.2105], ["C", 0.8333, 0.5, 0.2105], ["C", 0.0, 0.8333, 0.2105], ["C", 0.0, 0.3333, 0.2105], ["H", 0.1667, 0.6667, 0.2316], ["H", 0.3333, 0.0, 0.2316], ["H", 0.1667, 0.1667, 0.2316], ["H", 0.3333, 0.5, 0.2316], ["H", 0.5, 0.8333, 0.2316], ["H", 0.5, 0.3333, 0.2316], ["H", 0.6667, 0.6667, 0.2316], ["H", 0.8333, 0.0, 0.2316], ["H", 0.6667, 0.1667, 0.2316], ["H", 0.8333, 0.5, 0.2316], ["H", 0.0, 0.8333, 0.2316], ["H", 0.0, 0.3333, 0.2316], ["O", 0.293, 0.4719, 0.6135], ["O", 0.3133, 0.6967, 0.6567], ["Nb", 0.104, 0.6441, 0.664], ["O", 0.8062, 0.6596, 0.969], ["O", 0.6775, 0.5495, 0.6999], ["Nb", 0.8103, 0.8133, 0.8556], ["O", 0.6834, 0.3771, 0.9665], ["Nb", 0.7246, 0.2894, 0.796], ["O", 0.0805, 0.1694, 0.6698], ["O", 0.9014, 0.5597, 0.6732], ["O", 0.5907, 0.2837, 0.8272], ["O", 0.1139, 0.806, 0.5716], ["O", 0.7423, 0.1528, 0.8204], ["O", 0.8311, 0.1115, 0.5718], ["Nb", 0.1065, 0.4351, 0.603], ["O", 0.0034, 0.8521, 0.8541], ["O", 0.6493, 0.8255, 0.5675], ["O", 0.686, 0.3933, 0.5731], ["O", 0.708, 0.7308, 0.6118], ["O", 0.3213, 0.4068, 0.6945], ["Nb", 0.8723, 0.1002, 0.9017], ["O", 0.5559, 0.4586, 0.8598], ["Si", 0.9774, 0.5695, 0.9048], ["O", 0.8499, 0.1843, 0.8705], ["O", 0.8739, 0.1895, 0.969], ["O", 0.4143, 0.987, 0.6968], ["Nb", 0.6598, 0.4757, 0.8897], ["O", 0.4684, 0.7179, 0.7096], ["Nb", 0.9014, 0.3212, 0.7339], ["Nb", 0.0979, 0.9128, 0.8881], ["O", 0.4301, 0.6468, 0.9305], ["Si", 0.3602, 0.5461, 0.9566], ["O", 0.4922, 0.513, 0.7383], ["O", 0.0083, 0.876, 0.9232], ["O", 0.8149, 0.7016, 0.5691], ["Nb", 0.0097, 0.0874, 0.6363], ["O", 0.5043, 0.4538, 0.7952], ["O", 0.014, 0.4772, 0.573], ["O", 0.0649, 0.4907, 0.9142], ["O", 0.5689, 0.6625, 0.6654], ["O", 0.3153, 0.1511, 0.9675], ["Nb", 0.4496, 0.0672, 0.8897], ["Nb", 0.6231, 0.4676, 0.8217], ["O", 0.8167, 0.0123, 0.6172], ["O", 0.0346, 0.2116, 0.9234], ["O", 0.1004, 0.4239, 0.7279], ["Si", 0.7212, 0.0851, 0.8491], ["O", 0.2687, 0.2492, 0.7658], ["Nb", 0.0777, 0.7859, 0.6095], ["Nb", 0.41, 0.8115, 0.6845], ["O", 0.6469, 0.8338, 0.9683], ["O", 0.0116, 0.2652, 0.623], ["Nb", 0.5365, 0.8575, 0.9402], ["O", 0.9994, 0.9986, 0.5683], ["Nb", 0.9731, 0.3356, 0.9413], ["O", 0.4898, 0.9765, 0.5735], ["O", 0.6274, 0.5059, 0.926], ["O", 0.6593, 0.3087, 0.6832], ["O", 0.0733, 0.436, 0.6728], ["Nb", 0.449, 0.3466, 0.7594], ["Nb", 0.8213, 0.9177, 0.5868], ["Nb", 0.1574, 0.9877, 0.9473], ["O", 0.68, 0.1548, 0.7306], ["Si", 0.4138, 0.8376, 0.5941], ["O", 0.7965, 0.4867, 0.804], ["O", 0.0876, 0.7315, 0.8941], ["O", 0.5066, 0.5043, 0.572], ["O", 0.1679, 0.8461, 0.968], ["O", 0.3434, 0.6752, 0.9714], ["O", 0.5731, 0.2554, 0.7751], ["O", 0.5289, 0.4138, 0.6166], ["O", 0.7258, 0.9338, 0.8498], ["O", 0.1066, 0.8015, 0.6475], ["Nb", 0.5033, 0.5629, 0.7012], ["O", 0.0199, 0.0112, 0.9682], ["O", 0.8881, 0.5641, 0.931], ["O", 0.5062, 0.9763, 0.9668], ["O", 0.215, 0.1901, 0.6223], ["O", 0.4808, 0.5135, 0.9696], ["O", 0.2847, 0.8482, 0.6093], ["O", 0.8114, 0.2379, 0.9215], ["O", 0.5531, 0.2651, 0.8967], ["O", 0.266, 0.0524, 0.9146], ["O", 0.1792, 0.3381, 0.5727], ["O", 0.7331, 0.6841, 0.829], ["O", 0.7067, 0.945, 0.9188], ["O", 0.7399, 0.6951, 0.8846], ["Nb", 0.6976, 0.5475, 0.5964], ["Si", 0.7725, 0.4747, 0.6932], ["O", 0.8816, 0.6127, 0.6116], ["O", 0.5231, 0.8326, 0.6157], ["O", 0.0079, 0.921, 0.6143], ["O", 0.961, 0.0024, 0.8857], ["O", 0.3382, 0.1977, 0.5726], ["Nb", 0.1062, 0.3224, 0.6934], ["Nb", 0.6568, 0.8258, 0.643], ["Nb", 0.5523, 0.1667, 0.7089], ["O", 0.3378, 0.6926, 0.5737], ["O", 0.0924, 0.5705, 0.6238], ["O", 0.5732, 0.0532, 0.8648], ["O", 0.2023, 0.3942, 0.9658], ["O", 0.8501, 0.923, 0.6569], ["O", 0.1932, 0.7263, 0.6954], ["Nb", 0.3434, 0.3336, 0.5993], ["O", 0.9192, 0.1925, 0.7097], ["O", 0.8431, 0.4932, 0.883], ["O", 0.8399, 0.4487, 0.7209], ["Si", 0.7464, 0.5249, 0.9483], ["O", 0.5894, 0.9252, 0.6668], ["O", 0.283, 0.9985, 0.869], ["O", 0.8704, 0.3035, 0.7711], ["O", 0.9985, 0.4799, 0.9687], ["O", 0.4576, 0.24, 0.728], ["O", 0.453, 0.9399, 0.9155]]}, "structure_after_r2scan": {"lattice_angstrom": [[9.228, 5.328, 0.0], [-9.228, 5.328, 0.0], [0.0, 0.0, 50.829]], "sites_fractional": [["Si", 0.005, 0.4959, 0.541], ["Si", 0.158, 0.8273, 0.5408], ["Si", 0.9921, 0.9993, 0.5402], ["Si", 0.1667, 0.3314, 0.5391], ["Si", 0.3376, 0.6723, 0.5399], ["Si", 0.3329, 0.1681, 0.5395], ["Si", 0.4998, 0.4992, 0.5391], ["Si", 0.6649, 0.8299, 0.5353], ["Si", 0.4961, 0.9988, 0.5387], ["Si", 0.6692, 0.3403, 0.5405], ["Si", 0.8309, 0.6671, 0.5375], ["Si", 0.8283, 0.1646, 0.5383], ["C", 0.1672, 0.6659, 0.5279], ["C", 0.3276, 0.9973, 0.528], ["C", 0.1638, 0.1638, 0.5274], ["C", 0.3332, 0.5019, 0.5277], ["C", 0.4995, 0.8347, 0.5256], ["C", 0.5002, 0.3334, 0.5268], ["C", 0.6636, 0.6627, 0.5251], ["C", 0.8308, 0.0006, 0.5254], ["C", 0.6634, 0.1691, 0.5277], ["C", 0.8388, 0.5016, 0.5275], ["C", 0.9977, 0.8354, 0.5273], ["C", 0.9986, 0.3295, 0.5271], ["Si", 0.1665, 0.6664, 0.4903], ["Si", 0.3316, 0.9992, 0.4903], ["Si", 0.1656, 0.1655, 0.4901], ["Si", 0.3334, 0.5006, 0.4901], ["Si", 0.4993, 0.8333, 0.4891], ["Si", 0.5003, 0.3333, 0.4899], ["Si", 0.6655, 0.6651, 0.4888], ["Si", 0.8335, 0.0006, 0.489], ["Si", 0.6659, 0.1675, 0.49], ["Si", 0.8348, 0.5001, 0.4901], ["Si", 0.0001, 0.8343, 0.49], ["Si", 0.9996, 0.3326, 0.4899], ["C", 0.1667, 0.5, 0.4773], ["C", 0.3333, 0.8333, 0.4773], ["C", 0.1667, 1.0, 0.4773], ["C", 0.3333, 0.3333, 0.4773], ["C", 0.5, 0.6667, 0.4773], ["C", 0.5, 0.1667, 0.4773], ["C", 0.6667, 0.5, 0.4773], ["C", 0.8333, 0.8333, 0.4773], ["C", 0.6667, 1.0, 0.4773], ["C", 0.8333, 0.3333, 0.4773], ["C", 0.0, 0.6667, 0.4773], ["C", 0.0, 0.1667, 0.4773], ["Si", 0.1667, 0.5, 0.4401], ["Si", 0.3333, 0.8333, 0.4401], ["Si", 0.1667, 1.0, 0.4401], ["Si", 0.3333, 0.3333, 0.4401], ["Si", 0.5, 0.6667, 0.4401], ["Si", 0.5, 0.1667, 0.4401], ["Si", 0.6667, 0.5, 0.4401], ["Si", 0.8333, 0.8333, 0.4401], ["Si", 0.6667, 1.0, 0.4401], ["Si", 0.8333, 0.3333, 0.4401], ["Si", 0.0, 0.6667, 0.4401], ["Si", 0.0, 0.1667, 0.4401], ["C", 0.1667, 0.6667, 0.4277], ["C", 0.3333, 0.0, 0.4277], ["C", 0.1667, 0.1667, 0.4277], ["C", 0.3333, 0.5, 0.4277], ["C", 0.5, 0.8333, 0.4277], ["C", 0.5, 0.3333, 0.4277], ["C", 0.6667, 0.6667, 0.4277], ["C", 0.8333, 0.0, 0.4277], ["C", 0.6667, 0.1667, 0.4277], ["C", 0.8333, 0.5, 0.4277], ["C", 0.0, 0.8333, 0.4277], ["C", 0.0, 0.3333, 0.4277], ["Si", 0.1667, 0.6667, 0.3905], ["Si", 0.3333, 0.0, 0.3905], ["Si", 0.1667, 0.1667, 0.3905], ["Si", 0.3333, 0.5, 0.3905], ["Si", 0.5, 0.8333, 0.3905], ["Si", 0.5, 0.3333, 0.3905], ["Si", 0.6667, 0.6667, 0.3905], ["Si", 0.8333, 0.0, 0.3905], ["Si", 0.6667, 0.1667, 0.3905], ["Si", 0.8333, 0.5, 0.3905], ["Si", 0.0, 0.8333, 0.3905], ["Si", 0.0, 0.3333, 0.3905], ["C", 1.0, 0.5, 0.3783], ["C", 0.1667, 0.8333, 0.3783], ["C", 0.0, 0.0, 0.3783], ["C", 0.1667, 0.3333, 0.3783], ["C", 0.3333, 0.6667, 0.3783], ["C", 0.3333, 0.1667, 0.3783], ["C", 0.5, 0.5, 0.3783], ["C", 0.6667, 0.8333, 0.3783], ["C", 0.5, 1.0, 0.3783], ["C", 0.6667, 0.3333, 0.3783], ["C", 0.8333, 0.6667, 0.3783], ["C", 0.8333, 0.1667, 0.3783], ["Si", 1.0, 0.5, 0.341], ["Si", 0.1667, 0.8333, 0.341], ["Si", 0.0, 0.0, 0.341], ["Si", 0.1667, 0.3333, 0.341], ["Si", 0.3333, 0.6667, 0.341], ["Si", 0.3333, 0.1667, 0.341], ["Si", 0.5, 0.5, 0.341], ["Si", 0.6667, 0.8333, 0.341], ["Si", 0.5, 1.0, 0.341], ["Si", 0.6667, 0.3333, 0.341], ["Si", 0.8333, 0.6667, 0.341], ["Si", 0.8333, 0.1667, 0.341], ["C", 0.1667, 0.6667, 0.3286], ["C", 0.3333, 0.0, 0.3286], ["C", 0.1667, 0.1667, 0.3286], ["C", 0.3333, 0.5, 0.3286], ["C", 0.5, 0.8333, 0.3286], ["C", 0.5, 0.3333, 0.3286], ["C", 0.6667, 0.6667, 0.3286], ["C", 0.8333, 0.0, 0.3286], ["C", 0.6667, 0.1667, 0.3286], ["C", 0.8333, 0.5, 0.3286], ["C", 0.0, 0.8333, 0.3286], ["C", 0.0, 0.3333, 0.3286], ["H", 0.1667, 0.6667, 0.3075], ["H", 0.3333, 0.0, 0.3075], ["H", 0.1667, 0.1667, 0.3075], ["H", 0.3333, 0.5, 0.3075], ["H", 0.5, 0.8333, 0.3075], ["H", 0.5, 0.3333, 0.3075], ["H", 0.6667, 0.6667, 0.3075], ["H", 0.8333, 0.0, 0.3075], ["H", 0.6667, 0.1667, 0.3075], ["H", 0.8333, 0.5, 0.3075], ["H", 0.0, 0.8333, 0.3075], ["H", 0.0, 0.3333, 0.3075], ["Si", 0.999, 0.4957, 0.9993], ["Si", 0.1672, 0.8331, 0.0004], ["Si", 0.0011, 0.0015, 0.9998], ["Si", 0.1716, 0.341, 0.9998], ["Si", 0.3352, 0.6707, 0.0033], ["Si", 0.3328, 0.1649, 0.9991], ["Si", 0.4983, 0.5005, 0.0016], ["Si", 0.665, 0.832, 0.0003], ["Si", 0.5017, 0.9956, 0.9988], ["Si", 0.669, 0.3372, 0.9988], ["Si", 0.8294, 0.6633, 0.9997], ["Si", 0.8387, 0.1681, 0.0002], ["C", 0.1646, 0.6658, 0.0121], ["C", 0.3359, 0.9997, 0.0118], ["C", 0.1684, 0.1708, 0.0114], ["C", 0.3337, 0.502, 0.0139], ["C", 0.5021, 0.835, 0.0137], ["C", 0.5001, 0.3326, 0.0115], ["C", 0.6664, 0.6665, 0.0126], ["C", 0.8335, 0.9987, 0.0119], ["C", 0.6678, 0.1678, 0.0103], ["C", 0.8348, 0.5003, 0.0121], ["C", 0.9985, 0.8321, 0.0116], ["C", 0.0037, 0.3344, 0.0128], ["Si", 0.1655, 0.6663, 0.0496], ["Si", 0.3343, 0.0001, 0.0492], ["Si", 0.1668, 0.1679, 0.0491], ["Si", 0.3329, 0.4997, 0.0504], ["Si", 0.5007, 0.8341, 0.0502], ["Si", 0.5, 0.3327, 0.0492], ["Si", 0.6667, 0.6668, 0.0497], ["Si", 0.8334, 0.9995, 0.0493], ["Si", 0.6665, 0.1669, 0.0487], ["Si", 0.8337, 0.4999, 0.0493], ["Si", 0.9992, 0.8327, 0.0492], ["Si", 0.001, 0.3335, 0.0496], ["C", 0.1667, 0.5, 0.0618], ["C", 0.3333, 0.8333, 0.0618], ["C", 0.1667, 1.0, 0.0618], ["C", 0.3333, 0.3333, 0.0618], ["C", 0.5, 0.6667, 0.0618], ["C", 0.5, 0.1667, 0.0618], ["C", 0.6667, 0.5, 0.0618], ["C", 0.8333, 0.8333, 0.0618], ["C", 0.6667, 1.0, 0.0618], ["C", 0.8333, 0.3333, 0.0618], ["C", 0.0, 0.6667, 0.0618], ["C", 0.0, 0.1667, 0.0618], ["Si", 0.1667, 0.5, 0.0991], ["Si", 0.3333, 0.8333, 0.0991], ["Si", 0.1667, 1.0, 0.0991], ["Si", 0.3333, 0.3333, 0.0991], ["Si", 0.5, 0.6667, 0.0991], ["Si", 0.5, 0.1667, 0.0991], ["Si", 0.6667, 0.5, 0.0991], ["Si", 0.8333, 0.8333, 0.0991], ["Si", 0.6667, 1.0, 0.0991], ["Si", 0.8333, 0.3333, 0.0991], ["Si", 0.0, 0.6667, 0.0991], ["Si", 0.0, 0.1667, 0.0991], ["C", 0.1667, 0.6667, 0.1115], ["C", 0.3333, 0.0, 0.1115], ["C", 0.1667, 0.1667, 0.1115], ["C", 0.3333, 0.5, 0.1115], ["C", 0.5, 0.8333, 0.1115], ["C", 0.5, 0.3333, 0.1115], ["C", 0.6667, 0.6667, 0.1115], ["C", 0.8333, 0.0, 0.1115], ["C", 0.6667, 0.1667, 0.1115], ["C", 0.8333, 0.5, 0.1115], ["C", 0.0, 0.8333, 0.1115], ["C", 0.0, 0.3333, 0.1115], ["Si", 0.1667, 0.6667, 0.1486], ["Si", 0.3333, 0.0, 0.1486], ["Si", 0.1667, 0.1667, 0.1486], ["Si", 0.3333, 0.5, 0.1486], ["Si", 0.5, 0.8333, 0.1486], ["Si", 0.5, 0.3333, 0.1486], ["Si", 0.6667, 0.6667, 0.1486], ["Si", 0.8333, 0.0, 0.1486], ["Si", 0.6667, 0.1667, 0.1486], ["Si", 0.8333, 0.5, 0.1486], ["Si", 0.0, 0.8333, 0.1486], ["Si", 0.0, 0.3333, 0.1486], ["C", 1.0, 0.5, 0.1609], ["C", 0.1667, 0.8333, 0.1609], ["C", 0.0, 0.0, 0.1609], ["C", 0.1667, 0.3333, 0.1609], ["C", 0.3333, 0.6667, 0.1609], ["C", 0.3333, 0.1667, 0.1609], ["C", 0.5, 0.5, 0.1609], ["C", 0.6667, 0.8333, 0.1609], ["C", 0.5, 1.0, 0.1609], ["C", 0.6667, 0.3333, 0.1609], ["C", 0.8333, 0.6667, 0.1609], ["C", 0.8333, 0.1667, 0.1609], ["Si", 1.0, 0.5, 0.1981], ["Si", 0.1667, 0.8333, 0.1981], ["Si", 0.0, 0.0, 0.1981], ["Si", 0.1667, 0.3333, 0.1981], ["Si", 0.3333, 0.6667, 0.1981], ["Si", 0.3333, 0.1667, 0.1981], ["Si", 0.5, 0.5, 0.1981], ["Si", 0.6667, 0.8333, 0.1981], ["Si", 0.5, 1.0, 0.1981], ["Si", 0.6667, 0.3333, 0.1981], ["Si", 0.8333, 0.6667, 0.1981], ["Si", 0.8333, 0.1667, 0.1981], ["C", 0.1667, 0.6667, 0.2105], ["C", 0.3333, 0.0, 0.2105], ["C", 0.1667, 0.1667, 0.2105], ["C", 0.3333, 0.5, 0.2105], ["C", 0.5, 0.8333, 0.2105], ["C", 0.5, 0.3333, 0.2105], ["C", 0.6667, 0.6667, 0.2105], ["C", 0.8333, 0.0, 0.2105], ["C", 0.6667, 0.1667, 0.2105], ["C", 0.8333, 0.5, 0.2105], ["C", 0.0, 0.8333, 0.2105], ["C", 0.0, 0.3333, 0.2105], ["H", 0.1667, 0.6667, 0.2316], ["H", 0.3333, 0.0, 0.2316], ["H", 0.1667, 0.1667, 0.2316], ["H", 0.3333, 0.5, 0.2316], ["H", 0.5, 0.8333, 0.2316], ["H", 0.5, 0.3333, 0.2316], ["H", 0.6667, 0.6667, 0.2316], ["H", 0.8333, 0.0, 0.2316], ["H", 0.6667, 0.1667, 0.2316], ["H", 0.8333, 0.5, 0.2316], ["H", 0.0, 0.8333, 0.2316], ["H", 0.0, 0.3333, 0.2316], ["O", 0.2978, 0.458, 0.6121], ["O", 0.3353, 0.6557, 0.6558], ["Nb", 0.1248, 0.6088, 0.6649], ["O", 0.8043, 0.6435, 0.9675], ["O", 0.6964, 0.5, 0.7046], ["Nb", 0.8053, 0.7762, 0.8555], ["O", 0.6765, 0.3606, 0.9665], ["Nb", 0.7254, 0.2404, 0.7973], ["O", 0.0951, 0.1325, 0.6686], ["O", 0.9223, 0.5223, 0.6755], ["O", 0.5995, 0.2423, 0.8297], ["O", 0.1272, 0.799, 0.5726], ["O", 0.7319, 0.0975, 0.8208], ["O", 0.8135, 0.1486, 0.5712], ["Nb", 0.11, 0.4107, 0.6017], ["O", 0.0041, 0.8431, 0.8538], ["O", 0.6677, 0.8231, 0.5674], ["O", 0.6856, 0.3725, 0.5722], ["O", 0.6865, 0.6723, 0.6173], ["O", 0.3353, 0.3586, 0.6959], ["Nb", 0.8651, 0.0759, 0.9032], ["O", 0.5621, 0.422, 0.8616], ["Si", 0.9694, 0.5439, 0.9028], ["O", 0.8361, 0.1435, 0.8707], ["O", 0.8666, 0.1783, 0.9688], ["O", 0.4477, 0.9468, 0.6937], ["Nb", 0.665, 0.4435, 0.8916], ["O", 0.4817, 0.666, 0.7113], ["Nb", 0.917, 0.2705, 0.736], ["Nb", 0.0907, 0.892, 0.8891], ["O", 0.4231, 0.6303, 0.9299], ["Si", 0.3566, 0.534, 0.9565], ["O", 0.5022, 0.4584, 0.7418], ["O", 0.0078, 0.8515, 0.9244], ["O", 0.8128, 0.668, 0.5692], ["Nb", 0.0453, 0.0623, 0.6342], ["O", 0.4956, 0.3863, 0.7972], ["O", 0.0264, 0.4765, 0.5727], ["O", 0.0613, 0.4753, 0.9145], ["O", 0.5936, 0.6061, 0.6706], ["O", 0.3141, 0.1448, 0.9672], ["Nb", 0.4419, 0.036, 0.8898], ["Nb", 0.6253, 0.4222, 0.8232], ["O", 0.8349, 0.9668, 0.6242], ["O", 0.033, 0.1949, 0.9238], ["O", 0.1152, 0.3736, 0.7294], ["Si", 0.706, 0.0366, 0.8502], ["O", 0.2639, 0.1915, 0.7631], ["Nb", 0.1014, 0.7576, 0.6107], ["Nb", 0.4354, 0.7625, 0.6841], ["O", 0.6468, 0.8243, 0.9682], ["O", 0.0145, 0.2295, 0.6181], ["Nb", 0.5249, 0.8393, 0.9415], ["O", 0.9555, 0.9964, 0.5721], ["Nb", 0.9717, 0.3201, 0.9414], ["O", 0.4854, 0.9837, 0.5706], ["O", 0.6062, 0.4749, 0.9262], ["O", 0.6822, 0.2677, 0.6849], ["O", 0.0949, 0.3957, 0.6732], ["Nb", 0.4479, 0.2862, 0.7607], ["Nb", 0.778, 0.9796, 0.5893], ["Nb", 0.1561, 0.9805, 0.9475], ["O", 0.6972, 0.1075, 0.731], ["Si", 0.4343, 0.8477, 0.5909], ["O", 0.7898, 0.44, 0.8028], ["O", 0.0759, 0.7075, 0.8926], ["O", 0.5045, 0.493, 0.5715], ["O", 0.1695, 0.8398, 0.9678], ["O", 0.3457, 0.6689, 0.9707], ["O", 0.5708, 0.1919, 0.7766], ["O", 0.535, 0.3804, 0.6147], ["O", 0.7091, 0.8854, 0.8509], ["O", 0.1319, 0.7676, 0.6498], ["Nb", 0.5185, 0.5114, 0.7043], ["O", 0.0156, 0.0033, 0.9676], ["O", 0.8553, 0.5282, 0.9261], ["O", 0.5038, 0.9682, 0.9668], ["O", 0.2307, 0.1834, 0.621], ["O", 0.4772, 0.5029, 0.9695], ["O", 0.3086, 0.8329, 0.6104], ["O", 0.8125, 0.2229, 0.9208], ["O", 0.5564, 0.2311, 0.8975], ["O", 0.2571, 0.0396, 0.9141], ["O", 0.1778, 0.3304, 0.5712], ["O", 0.733, 0.641, 0.8297], ["O", 0.6929, 0.9267, 0.9192], ["O", 0.7506, 0.6629, 0.8851], ["Nb", 0.7162, 0.5337, 0.5964], ["Si", 0.795, 0.4327, 0.6959], ["O", 0.8954, 0.5931, 0.6117], ["O", 0.5836, 0.8939, 0.607], ["O", 0.062, 0.9066, 0.6177], ["O", 0.9494, 0.973, 0.8881], ["O", 0.3398, 0.1876, 0.5715], ["Nb", 0.1218, 0.2794, 0.6942], ["Nb", 0.7116, 0.7763, 0.6491], ["Nb", 0.5697, 0.1213, 0.7095], ["O", 0.3592, 0.6987, 0.5722], ["O", 0.1019, 0.5487, 0.6241], ["O", 0.5575, 0.0078, 0.8651], ["O", 0.1984, 0.3859, 0.9656], ["O", 0.8917, 0.8561, 0.6609], ["O", 0.2248, 0.6874, 0.6959], ["Nb", 0.3662, 0.3327, 0.5973], ["O", 0.9326, 0.1486, 0.7097], ["O", 0.8447, 0.4588, 0.8799], ["O", 0.866, 0.4031, 0.7227], ["Si", 0.732, 0.5042, 0.9479], ["O", 0.618, 0.8711, 0.6666], ["O", 0.2763, 0.9733, 0.8695], ["O", 0.874, 0.2559, 0.7732], ["O", 0.9928, 0.4722, 0.9676], ["O", 0.4687, 0.1886, 0.7287], ["O", 0.4321, 0.9071, 0.9163]]}, "definitions": "The barrier for holes is the channel's valence edge less the insulator's, and that for electrons is the insulator's conduction edge less the channel's. By our own rule, the glass's valence edge passes over one filled level for every 20 anions, which in oxides usually puts it 0.2 to 0.7 eV under the highest, and with nitrogen can put it further. Its conduction edge passes over up to as many empty levels that are spread over fewer than ten atoms.", "run_times": ["r²SCAN and HSE06 on the channel's crystal (8 atoms): 8 s on 16 vCPUs (Intel Xeon).", "melt, quench and vibrations of the glass with PET-MAD, 6 runs (102 atoms): 1,927 to 2,257 s each on 4 vCPUs (AMD EPYC).", "r²SCAN relaxation of the glass in the DFT code, 6 runs (102 atoms): 293 to 1,144 s each on 16 vCPUs (AMD EPYC, Intel Xeon).", "levels of the glass in the DFT code, once with HSE06 and twice with dielectric-dependent PBE0, 6 runs (102 atoms): 356 to 1,213 s each on 16 vCPUs (AMD EPYC, Intel Xeon).", "melt and quench of the insulator on the channel with PET-MAD, 10 runs (282 atoms): 1,408 to 6,523 s each on 16 vCPUs (AMD EPYC).", "r²SCAN relaxation of the stack in the DFT code, 10 runs (378 atoms): 264 to 439 s each on 16 vCPUs (AMD EPYC, Intel Xeon)."]}